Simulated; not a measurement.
{"formula": "Ba2LaNbO6", "space_group": "Fm-3m", "property": "effective masses", "method": {"name": "r²SCAN without spin–orbit coupling or phonons, as the bare bands' conductivity masses, averaged over each edge's carriers at 300 K", "program": "The DFT code and BoltzTraP2 26.3.1", "known_error": "In our tests against HSE06 with spin–orbit coupling, r²SCAN's mean masses were 8% off for the electrons of 12 semiconductors and 13% off for the holes of nine, which were mostly too light."}, "notes": ["The distance to the next band is the least at one k-point, among the states within 0.1 eV of the edge.", "The remaining notes are on the crystal's structure and ground state.", "In a wide-gap oxide of Ti, V, Nb, Ta, Mo or W, the gap in r²SCAN is typically 0 to 15% below the measured edge of absorption, by our tests."], "caution": "The crystal's structure or ground state is in some doubt; see the notes after the results.", "values": {"electron_mass_mₑ": 0.8, "electron_density_of_states_mass_mₑ": 4.1, "effective_density_of_conduction_states_at_300_K_per_cm3": 2.1e+20, "conduction_bottom_at": "X", "distance_to_the_next_conduction_band_eV": 0.0, "hole_mass_mₑ": 2.3, "hole_density_of_states_mass_mₑ": 12, "effective_density_of_valence_states_at_300_K_per_cm3": 1.1e+21, "valence_top_at": "Γ", "distance_to_the_next_valence_band_eV": 0.0}, "structure": {"cell": {"a": 8.697}, "sites": [["Ba", "8c", 0.25, 0.25, 0.25], ["La", "4a", 0, 0, 0], ["Nb", "4b", 0.5, 0.5, 0.5], ["O", "24e", 0.2709, 0, 0]], "relaxed_in": "r²SCAN", "starting_structure": "a calculated one from the Materials Project"}, "ground_state": {"method": "r²SCAN", "program": "dft", "energy_above_hull_meV_per_atom": 26, "magnetic_order": "none"}, "notes_on_the_results": {"notes": ["Three bands meet at the valence top, to within 5 meV.", "The remaining notes are on the crystal's structure and ground state.", "The crystal lies 26 meV per atom above another structure of this formula, a measured one (COD 1528503) in space group C2/m."]}, "run_times": {"this_property": ["r²SCAN single point with band energies, 2 runs (10 atoms, 4×4×4 k-mesh): 10 s (bands at 20 k-points) and 21 s (bands at 108 k-points) on 4 vCPUs (Intel Xeon).", "r²SCAN single point with band energies, 4 runs (10 atoms, 4×4×4 k-mesh): from 6 s (bands at 245 k-points) to 15 s (bands at 265 k-points) on 16 vCPUs (Intel Xeon), summing to 42 s.", "BoltzTraP2, band interpolation and Boltzmann transport (10 atoms, 9 bands, 614 irreducible k-points): 18 s on 4 vCPUs (AMD EPYC).", "Together these used 14 vCPU-minutes."]}}